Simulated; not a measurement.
{"material": "AlN with Be on 4.17% of the cation sites and Sn on 4.17% of the cation sites, stress-free", "series": ["AlN with 2 Be on cation sites and 2 X on cation sites, in a cell of 48 formula units, stress-free: the element X changes", "AlN with 2 X on cation sites and 2 Sn on cation sites, in a cell of 48 formula units, stress-free: the element X changes", "AlN with n Be on cation sites and n Sn on cation sites, in a cell of 48 formula units, stress-free: the number n changes"], "method": "Plane-wave PAW DFT in our DFT code, with static nuclei, in a neutral periodic cell of 48 formula units, Al44Be2Sn2N48. Structures were searched with the learned potential PET-MAD, which also proposed the steps, and relaxed on r²SCAN+rVV10's forces at the k-point (¼, ¼, ¼). Values in r²SCAN, PBEsol and LDA are each relaxed again in that functional, on its own lattice, and HSE06's are single points on the r²SCAN+rVV10 structures. Energies, gaps and charges are taken on four k-points that include Γ, after a search for lower electronic states, which also tries spin in the main method, and in the others if the gap is narrow. A gap is between the last filled and the first empty level there, a defect's included. The smooth cutoff is centred at 570 eV, or 510 eV in HSE06. The cell's size and c/a are free, and it keeps its hexagonal shape. The cations are in one fixed quasi-random arrangement. Coordinations are Hoppe's effective ones, with their weighted bond lengths. The dopants' and vacancies' sites aren't searched again in the reversed state, so it can differ in energy. Uniform reversal is a climbing elastic band on which the columns of atoms along c are held in step. The atoms are otherwise free. A barrier is its top over the starting state. That top wasn't tested for a second unstable direction, so a lower way may lie beside it. The polarisation is half the charge that a reversal moves along c, by Berry phases. Those phases, and the images' and the reversed state's energies, are at (¼, ¼, ¼). The steepest slope is the field along c at which the band's own path would run downhill throughout. Nothing is relaxed in a field, so it only estimates the intrinsic coercive field. Real films switch by nuclei and moving walls, at lower fields. The free path holds no atoms, and its barrier depends on the cell's size. It was searched with PET-MAD, on which its way between the saddles rests. The other methods have only the saddle that is highest in the main one.", "known_errors": ["The checks against measurements give mean differences, for r²SCAN+rVV10 unless another method is named. Our marks were set beforehand. A value's is in brackets, and changes between compositions or stresses have to be within 50% of their size, with 80% going the right way.", "The polarisation, against the remanent one of AlScN, AlBN, AlYN, AlGdN, GaScN and ZnMgO films: 7% off on 15 values (mark 10%); the changes are 37% off; 6 of 6 go the right way. This met our marks.", "The steepest slope of a uniform reversal's energy against its polarisation, in stress-free cells, against alloy films' coercive fields: 4.0 times as large on 9 values (mark 50%). This missed our marks. In clamped AlScN it's 6 times. Films switch by nuclei and moving walls.", "That slope's relative changes, against those of coercive fields: the changes are 39% off; 12 of 14 go the right way. This met our marks.", "Barriers have no measured values. Other dopants weren't checked, nor the effects of vacancies.", "VASP's r²SCAN+rVV10 differs by 1% on 6 barriers (of 228 meV per formula unit on average).", "In undoped crystals, on 24 barriers (of 409 meV per formula unit on average), the differences from the RPA are 3% for r²SCAN+rVV10, 4% for r²SCAN, 8% for PBEsol, 4% for LDA and 2% for HSE06.", "The free path is searched twice, the second time harder, and the lower sound one is kept. ", "Our DFT code warns that the Berry phases' mesh is coarse, but 2×2×4 k-points changed 7 polarisations by 0.2% at most.", "Another quasi-random arrangement of the dopants changed 12 uniform barriers by 4% on average, and 19 meV per formula unit at most."], "starting_state": {"r²SCAN+rVV10": {"a_A": 3.11, "c_A": 4.985, "c_over_a": 1.603, "mean_u": 0.3813, "least_and_most_buckling_of_a_column_A": [0.5, 0.65], "volume_per_cation_site_A3": 20.87, "by_element": {"Al": {"coordination": 4.0, "bond_A": 1.889, "bader_charge_e": 2.5}, "Be": {"coordination": 4.0, "bond_A": 1.831, "bader_charge_e": 1.73}, "Sn": {"coordination": 4.0, "bond_A": 2.036, "bader_charge_e": 2.04}, "N": {"coordination": 4.0, "bond_A": 1.892, "bader_charge_e": -2.45}}}, "gap_eV": {"r²SCAN+rVV10": 3.97, "HSE06": 4.8}}, "uniform_reversal": {"by the layered hexagonal structure": {"motion": "Each buckled layer flattens, and buckles the other way.", "barrier_meV_per_formula_unit": {"r²SCAN+rVV10": 246.2, "r²SCAN": 255.1, "PBEsol": 214.6, "LDA": 214.6, "HSE06": 244.4}, "polarisation_uC_per_cm2": {"r²SCAN+rVV10": 134.8, "r²SCAN": 134.5, "PBEsol": 133.8, "LDA": 135.9}, "steepest_slope_as_a_field_there_and_back_MV_per_cm": {"r²SCAN+rVV10": [30.5, 31.1], "r²SCAN": [31.2, 31.7], "PBEsol": [27.0, 27.4], "LDA": [27.5, 28.0]}, "reversed_state's_energy_meV_per_formula_unit": {"r²SCAN+rVV10": 1.5, "r²SCAN": 1.5, "PBEsol": 1.5, "LDA": 1.6}, "r²SCAN+rVV10": {"anions'_mean_travel_against_the_cations_A": 1.183, "effective_charge_of_an_anion_over_that_travel_e": -2.97, "images": {"charge_switched_uC_per_cm2": [0.0, 8.5, 21.3, 40.7, 68.1, 104.5, 151.7, 180.4, 210.6, 233.6, 249.6, 261.2, 269.5], "energy_meV_per_formula_unit": [0.0, 18.3, 68.2, 138.9, 205.6, 240.9, 246.5, 237.0, 192.9, 126.9, 65.0, 19.6, 1.5], "largest_force_left_eV_per_A": 0.06}}, "top": {"r²SCAN+rVV10": {"a_A": 3.281, "c_A": 4.223, "c_over_a": 1.287, "mean_u": 0.514, "least_and_most_buckling_of_a_column_A": [-0.07, -0.05], "volume_per_cation_site_A3": 19.69, "by_element": {"Al": {"coordination": 4.5, "bond_A": 1.937, "bader_charge_e": 2.53}, "Be": {"coordination": 3.6, "bond_A": 1.852, "bader_charge_e": 1.75}, "Sn": {"coordination": 4.8, "bond_A": 2.056, "bader_charge_e": 2.21}, "N": {"coordination": 4.5, "bond_A": 1.939, "bader_charge_e": -2.48}}}, "gap_eV": {"r²SCAN+rVV10": 3.29, "HSE06": 4.08}}}}, "lowest_free_path_found": {"search": "PET-MAD relaxed 10 paths, towards 1 reversed state. The one that was kept, by its r²SCAN+rVV10 top, began as the route by the layered hexagonal structure, taken by single columns. It has 19 high summits in PET-MAD, of which r²SCAN+rVV10 refined 1.", "barrier_meV_per_formula_unit": {"r²SCAN+rVV10": 90.4, "r²SCAN": 86.9, "PBEsol": 88.2, "LDA": 91.6, "HSE06": 87.6}, "r²SCAN+rVV10": {"barrier_eV_per_cell": 4.34, "barrier_over_the_lowest_uniform_one": 0.37, "columns_at_the_top": {"under a fifth of the way": 9, "on their way": 1, "over four fifths of the way": 14}}, "top": {"r²SCAN+rVV10": {"a_A": 3.122, "c_A": 5.04, "c_over_a": 1.615, "mean_u": 0.5208, "least_and_most_buckling_of_a_column_A": [-0.67, 0.65], "volume_per_cation_site_A3": 21.26, "by_element": {"Al": {"coordination": 3.9, "bond_A": 1.885, "bader_charge_e": 2.5}, "Be": {"coordination": 4.0, "bond_A": 1.832, "bader_charge_e": 1.74}, "Sn": {"coordination": 3.9, "bond_A": 2.031, "bader_charge_e": 2.06}, "N": {"coordination": 3.9, "bond_A": 1.887, "bader_charge_e": -2.45}}}, "gap_eV": {"r²SCAN+rVV10": 3.7, "HSE06": 4.51}}}, "changes": {"from": "AlN, stress-free", "the barrier to uniform reversal by the layered hexagonal structure, in meV per formula unit": {"r²SCAN+rVV10": 20.0, "r²SCAN": 20.3, "PBEsol": 20.1, "LDA": 20.5, "HSE06": 20.8, "methods_agree_on_the_sign": "yes"}, "the barrier on the lowest free path found, in meV per formula unit": {"r²SCAN+rVV10": -4.6, "r²SCAN": -4.5, "PBEsol": -4.3, "LDA": -4.4, "HSE06": -4.4, "methods_agree_on_the_sign": "yes"}, "the polarisation that reverses by the layered hexagonal structure, in μC/cm²": {"r²SCAN+rVV10": -0.2, "r²SCAN": -0.2, "PBEsol": 0.0, "LDA": -0.1, "methods_agree_on_the_sign": "too close to tell"}}, "r²SCAN+rVV10_structure_at_the_top_by_the_layered_hexagonal_structure": {"cell_A": [[9.844, 0.0, 0.0], [0.0, 11.367, 0.0], [0.0, 0.0, 8.446]], "fractional_positions": {"Al": "0.0015 0.9994 0.9661; 0.1681 0.2469 0.9664; 0.0004 0.1662 0.2166; 0.1640 0.4145 0.2083; 0.0029 0.0003 0.4677; 0.1671 0.2437 0.4675; 0.0003 0.1658 0.7171; 0.1646 0.4130 0.7263; 0.9984 0.5007 0.9650; 0.1645 0.7540 0.9653; 0.0038 0.6665 0.2168; 0.1690 0.9195 0.2215; 0.9976 0.4998 0.4687; 0.1661 0.7563 0.4685; 0.0025 0.6664 0.7170; 0.1712 0.9210 0.7122; 0.3329 0.0016 0.9724; 0.4987 0.2504 0.9610; 0.3340 0.1647 0.2202; 0.5021 0.4094 0.2145; 0.4995 0.2436 0.4710; 0.3344 0.1649 0.7135; 0.3377 0.4972 0.9612; 0.4983 0.7558 0.9572; 0.3292 0.6687 0.2080; 0.4962 0.9231 0.2225; 0.4959 0.7590 0.4770; 0.3320 0.6688 0.7262; 0.4957 0.9238 0.7119; 0.6657 0.0002 0.9655; 0.8334 0.2482 0.9658; 0.6662 0.1663 0.2162; 0.8358 0.4134 0.2153; 0.6651 0.0011 0.4682; 0.8340 0.2485 0.4676; 0.6657 0.1687 0.7170; 0.8336 0.4143 0.7181; 0.6633 0.4940 0.9522; 0.8363 0.7524 0.9568; 0.8348 0.9208 0.2177; 0.6680 0.4940 0.4809; 0.8372 0.7526 0.4771; 0.6643 0.6649 0.7148; 0.8331 0.9200 0.7159", "Be": "0.3322 0.0027 0.4611; 0.5042 0.4085 0.7165", "Sn": "0.3354 0.4981 0.4743; 0.6660 0.6658 0.2185", "N": "0.0003 0.0008 0.2248; 0.1665 0.2500 0.2235; 0.9993 0.1658 0.4738; 0.1568 0.4101 0.4769; 0.0009 0.9998 0.7230; 0.1664 0.2481 0.7246; 0.0000 0.1659 0.9740; 0.1660 0.4163 0.9715; 0.9996 0.5003 0.2226; 0.1665 0.7508 0.2236; 0.0021 0.6665 0.4751; 0.1728 0.9214 0.4718; 0.9997 0.5003 0.7253; 0.1660 0.7523 0.7244; 0.9996 0.6671 0.9727; 0.1647 0.9168 0.9760; 0.3321 0.0014 0.2117; 0.5002 0.2452 0.2252; 0.3325 0.1602 0.4732; 0.5091 0.4084 0.4630; 0.3330 0.0018 0.7362; 0.4999 0.2548 0.7214; 0.3339 0.1694 0.9744; 0.5008 0.4153 0.9838; 0.3316 0.5010 0.2183; 0.4895 0.7556 0.2268; 0.3321 0.6760 0.4789; 0.4938 0.9237 0.4727; 0.3374 0.4972 0.7290; 0.4996 0.7534 0.7216; 0.3335 0.6675 0.9695; 0.5022 0.9174 0.9756; 0.6676 0.9998 0.2248; 0.8339 0.2491 0.2231; 0.6688 0.1663 0.4746; 0.8352 0.4152 0.4764; 0.6660 0.0014 0.7230; 0.8343 0.2490 0.7245; 0.6665 0.1668 0.9726; 0.8327 0.4162 0.9711; 0.6696 0.4902 0.2276; 0.8431 0.7552 0.2269; 0.6651 0.6670 0.4800; 0.8336 0.9177 0.4757; 0.6612 0.4956 0.7198; 0.8334 0.7498 0.7210; 0.6662 0.6659 0.9650; 0.8332 0.9170 0.9720"}}, "run_times": ["one route's r²SCAN+rVV10 relaxations and elastic bands in our DFT code, with starts and steps from PET-MAD (96 atoms): 488 s on 8 vCPUs (AMD EPYC 9755).", "a search for paths with PET-MAD, and its r²SCAN+rVV10 saddles in our DFT code, 2 runs (96 atoms): 3,359 to 6,928 s each on 16 vCPUs (AMD EPYC 9755, Intel Xeon Platinum 8259CL).", "r²SCAN+rVV10 single points in our DFT code, with a search for lower electronic states and Bader charges (96 atoms): 365 s on 8 vCPUs (AMD EPYC 9755).", "the phases, bands and saddle relaxed again in r²SCAN, in our DFT code, with steps from PET-MAD (96 atoms): 454 s on 8 vCPUs (Intel Xeon Platinum 8488C).", "r²SCAN single points in our DFT code, with a search for lower electronic states (96 atoms): 91 s on 8 vCPUs (AMD EPYC 9755).", "the phases, bands and saddle relaxed again in PBEsol, in our DFT code, with steps from PET-MAD (96 atoms): 306 s on 8 vCPUs (AMD EPYC 9755).", "PBEsol single points in our DFT code, with a search for lower electronic states (96 atoms): 59 s on 8 vCPUs (AMD EPYC 9755).", "the phases, bands and saddle relaxed again in LDA, in our DFT code, with steps from PET-MAD (96 atoms): 306 s on 8 vCPUs (AMD EPYC 9755).", "LDA single points in our DFT code, with a search for lower electronic states (96 atoms): 65 s on 8 vCPUs (AMD EPYC 9755).", "HSE06 single points in our DFT code, with a search for lower electronic states (96 atoms): 31 s on one H100.", "r²SCAN+rVV10 single points in our DFT code, with a search for lower electronic states and Berry phases (96 atoms): 157 s on 8 vCPUs (AMD EPYC 9755).", "r²SCAN single points in our DFT code, with a search for lower electronic states and Berry phases (96 atoms): 113 s on 8 vCPUs (AMD EPYC 9755).", "PBEsol single points in our DFT code, with a search for lower electronic states and Berry phases (96 atoms): 99 s on 8 vCPUs (AMD EPYC 9755).", "LDA single points in our DFT code, with a search for lower electronic states and Berry phases (96 atoms): 67 s on 8 vCPUs (AMD EPYC 9755)."]}